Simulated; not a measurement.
{"formula": "Sr2GaIrO6", "space_group": "P2_1/c", "property": "band gap and magnetic moments under pressure", "method": {"name": "r²SCAN, from cells of slightly less and more volume with the shape and atoms relaxed, at 0 K", "program": "dft", "known_error": "In our tests of r²SCAN on nine mostly stiff crystals without moments, the gap's dE/d ln V was on average 1.0 eV from the measured one and its dE/dP 7 meV per GPa, though a soft crystal's error per GPa can be many times that, and those tests say nothing of a magnet's slopes."}, "notes": ["The remaining notes are on the crystal's structure and ground state.", "The crystal's structure is within 0.1 Å of space group C2/m.", "The ground state's band edges weren't searched for again with spin–orbit coupling, so its gap with that may be too wide. The ground state's two gaps alone don't show whether spin–orbit coupling has inverted the bands.", "The magnetic orders were compared without spin–orbit coupling, which is strong on Ir, and can change which is lowest.", "r²SCAN can choose the wrong magnetic order, or give one to a crystal that really has none."], "caution": "Some of these results are doubtful; see the notes after them.", "values": {"gap_slope_with_pressure_meV_per_GPa": -8.7, "gap_slope_with_log_volume_eV": 1.54, "least_direct_gap_slope_with_log_volume_eV": 1.2, "log_moment_slope_with_log_volume": 0.29, "hydrostatic_bulk_modulus_GPa": 176}, "structure": {"cell": {"a": 5.562, "b": 5.5, "c": 9.588, "beta": 125.4}, "sites": [["Sr", "4e", 0.2511, -0.0002, 0.7498], ["Ga", "2a", 0, 0, 0], ["Ir", "2d", 0.5, 0, 0.5], ["O", "4e", 0.1963, 0.002, 0.2475], ["O", "4e", 0.2799, 0.7455, 0.0241], ["O", "4e", 0.278, 0.247, 0.0297]], "relaxed_in": "r²SCAN", "starting_structure": "a calculated one from the Alexandria database"}, "ground_state": {"method": "r²SCAN", "program": "dft", "energy_above_hull_meV_per_atom": 16, "band_gap_eV": 0.14, "band_gap_with_spin_orbit_eV": 0.2, "magnetic_order": "antiferromagnetic"}, "notes_on_the_results": {"notes": ["With 1% less and more volume (steps of 0.01 in ln V), and the shape and atoms relaxed, in the same magnetic order, the pressure changes by +1.81 and −1.72 GPa, which is a bulk modulus of 176 GPa. Each 1% of volume changes a by 0.31%, b by 0.36% and c by 0.31%, and the angles too.", "The r²SCAN gap changes by −15 meV when squeezed and by +15 meV when stretched, so dE/d ln V is 1.54 eV and dE/dP is −8.7 meV per GPa.", "The least direct gap changes by −12 meV when squeezed and by +12 meV when stretched, so its dE/d ln V is 1.20 eV and its dE/dP is −6.8 meV per GPa.", "The integral of the spin density's size, which is 0.19 μB per atom, changes by −0.29% when squeezed and by +0.29% when stretched, so d ln m/d ln V is 0.29.", "Spin–orbit coupling may invert the bands, and these values, which leave it out, could then be far off.", "The remaining notes are on the crystal's structure and ground state.", "In its magnetic order, a distortion strains the crystal by up to 0.2% and shifts atoms by up to 0.04 Å, which is averaged out in the structure that is given.", "Without a U, the gap in r²SCAN of a compound with moments on an open d shell can be several times too narrow.", "By the formula's charges, its Ir has four 5d electrons, and in an octahedron spin–orbit coupling usually leaves such an ion with no moment (J = 0). So the real crystal may well have no moments on Ir, and no order of them. In our tests K₂OsBr₆ and Ba₂YIrO₆ kept their moments even with the coupling, though both are really non-magnetic (Warzanowski et al., doi:10.1103/PhysRevB.108.125120, 2023; and Hammerath et al., arXiv:1707.06027, 2017)."]}, "run_times": {"this_property": ["r²SCAN relaxation in a fixed cell, 11 runs (40 atoms, 90 k-points, spin-polarised): from 69 s (2 steps) to 8.1 min (7 steps) on 16 vCPUs, summing to 47 min.", "r²SCAN single point with band energies, 3 runs (40 atoms, 90 k-points, bands at 176 k-points, spin-polarised): 3.7 to 5.9 min each on 16 vCPUs (Intel Xeon), summing to 15 min.", "Together these used 17 vCPU-hours."]}}